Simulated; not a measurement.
{"formula": "GaSe", "space_group": "P6_3mc", "property": "point defect", "of": {"defect": "interstitial H"}, "method": {"name": "r²SCAN+rVV10 supercell at one k-point, searched from several starting structures in PBEsol, corrected for its size, and set against HSE06's band edges", "program": "VASP 6.6.1, with our DFT code for the band edges and the permittivity, and pydefect 0.10.1 for the correction", "known_error": "Hydrogen's levels were 0.07 eV from measured ones on average in eight semiconductors; formation energies were 0.5 eV off for Schottky and Frenkel pairs, nearly all in halides, and a like calculation of neutral oxygen vacancies was 0.8 eV off."}, "notes": ["Charges from +1 to −1 were calculated, in a supercell of 144 atoms whose images lie 11.3 Å apart. There, at one mean-value k-point, away from Γ, VASP relaxed 14 defect structures with PBEsol, and then, with r²SCAN+rVV10, the best at each charge that the defect held. A relaxation stops, often at its first step in the second functional, once it is predicted to gain under 4 meV more in the first or 8 meV in the second, and that gain is counted. One that runs out of steps may have up to 50 meV left. The size correction (after Kumagai and Oba) uses a static permittivity taken as 6.0 to 10.3 by axis. In our DFT code's perturbation theory with r²SCAN a polar vibration is too near zero in frequency to fix the permittivity, and that vibration is taken as real and very soft.", "H₂ is taken as no richer than at 1000 K and 1 bar, and all else is at 0 K.", "Only its likeliest places were calculated, so a lower one may have been missed. Only the nearest neighbours are listed, so longer bonds may be left out.", "The remaining notes are on the crystal's structure and ground state.", "The gap in r²SCAN+rVV10 is typically 20 to 30% too narrow, by our tests."], "values": {"host_band_gap_eV": 1.86, "stable_charges": [1, -1], "transition_levels": [{"charges": "+1/-1", "above_valence_band_eV": 0.73, "below_conduction_band_eV": 1.13}], "formation_energy_with_fermi_level_at_valence_band_top_eV": {"+1": 1.13, "0": 2.19, "-1": 2.59}, "formation_energy_with_fermi_level_in_mid_gap_eV": 1.66, "growth_for_these_energies": {"favours_the_defect": "most", "chemical_potentials_from_elements_at_0_K_eV": {"H": -0.71}, "in_equilibrium_with": ["H₂ gas at 1000 K and 1 bar"]}, "capture_of_a_carrier": {"charge_before": 0, "captures": "hole", "zero_phonon_line_eV": 1.07, "relaxation_energy_eV": 0.97, "mean_phonon_energy_meV": null, "huang_rhys_factor": null, "classical_barrier_to_nonradiative_capture_eV": null, "emission_peak_if_radiative_eV": null, "emission_width_at_300_K_eV": null}}, "structure": {"cell": {"a": 3.755, "c": 32.175}, "sites": [["Ga", "2a", 0, 0, 0], ["Ga", "2a", 0, 0, 0.0756], ["Ga", "2b", "1/3", "2/3", 0.2496], ["Ga", "2b", "1/3", "2/3", 0.3252], ["Se", "2a", 0, 0, 0.2137], ["Se", "2a", 0, 0, 0.3612], ["Se", "2b", "1/3", "2/3", 0.464], ["Se", "2b", "1/3", "2/3", 0.6116]], "relaxed_in": "r²SCAN+rVV10", "starting_structure": "a measured one from the Crystallography Open Database"}, "ground_state": {"method": "r²SCAN+rVV10", "program": "our DFT code", "energy_above_hull_meV_per_atom": 0, "magnetic_order": "none"}, "notes_on_the_results": {"notes": ["Aligned by the mean electrostatic potential, HSE06's valence-band top lies 0.19 eV below r²SCAN+rVV10's, and its conduction-band bottom 0.26 eV above r²SCAN+rVV10's, whose gap is 1.42 eV with the supercell's settings. Unless it is said below, a deep level stays put while those edges move, so its depth changes by that edge's shift.", "The level (+1/−1) takes more than one electron at once (negative U), and there the charge 0 lies 0.34 eV higher.", "At a charge of +1, it has 2 Ga at 1.69 Å. At a charge of −1, it has 1 Ga at 1.76 Å.", "At a charge of 0 the defect can capture a hole from the valence-band top, which frees 1.07 eV. The atoms then rearrange, by 11.4 amu^½ Å in mass-weighted distance, and give 0.97 eV to phonons, so the emission peaks at 0.10 eV. An atom moves by 1.5 Å or more, so that distance is too long if a like site lies nearer. By the forces that set off that motion, the phonons' mean energy is 4 meV, and so the Huang–Rhys factor is 232. That makes the band 0.15 eV wide at half its height in the cold, and 0.53 eV at 300 K. The two states' parabolas cross 0.00 eV up, which is the classical barrier to capture without light. Any error in HSE06's gap passes into these energies. This capture is at the level (+1/0), 1.07 eV above the valence-band top and 0.79 eV below the conduction-band bottom. That isn't among the levels above, since the state at a charge of 0 misses being stable by 0.34 eV where it comes nearest. In that state, with one unpaired electron and 48% of the atoms' spin on two Se, one H and one Ga, it has 1 Ga at 1.80 Å. One pair of parabolas doesn't describe so long a move, so the phonons' energy, the Huang–Rhys factor and the barrier can't be trusted. By these energies so much of what the capture frees goes to phonons that it would hardly give light, so its peak and width are only for information. In our tests in GaN, this method's emission peaks were 0.15 to 0.9 eV too low."]}, "run_times": {"this_property": ["Our DFT code, r²SCAN single point, 2 runs (16 atoms): 11 s (36 k-points) and 18 s (200 k-points) on 4 vCPUs (AMD EPYC).", "Our DFT code, r²SCAN single point with band energies, 2 runs (16 atoms, 36 k-points): 21 s (bands at 42 k-points) and 29 s (bands at 3 k-points) on 4 vCPUs.", "Our DFT code, HSE06 single point with band energies (16 atoms, 49 k-points, bands at 3 k-points): 3.7 min on 16 vCPUs (Intel Xeon).", "Our DFT code, r²SCAN single point with band energies (16 atoms, 64 k-points, bands at 4 k-points): 18 s on 4 vCPUs (Intel Xeon 6975P-C).", "Our DFT code, r²SCAN DFPT Γ-point phonons, permittivity and Born charges with their ground state (16 atoms, 64 k-points, 288-point k-mesh for the density and further k-points of its own for the field's response): 3.0 min on 16 vCPUs (AMD EPYC).", "pydefect, finite-size charge corrections, 16 runs: 2 to 4 s each on 4 vCPUs (Intel Xeon), summing to 41 s.", "Its runs, timed or not, include those on the perfect crystal, and any on an element, but not those behind its hull of competing phases."]}}